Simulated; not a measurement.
{"material": "amorphous SiO₂/largely crystalline HfO₂ with an oxide layer of 50% Gd and 50% Ta", "family": "dipole layers between amorphous silica and largely crystalline hafnia", "design": {"dopant": "Gd", "codopant": "Ta", "share": 50}, "added_cations_1e14_per_cm2": {"Gd": 3.63, "Ta": 3.63}, "method": "Learned potentials made this structure. NEP89 quenched the two films, and PET-MAD relaxed them, and then, with every mass set to 25 u, melted the middle of the stack at 5000 K, held it at 3200 K for 4.5 ps, cooled it to 1400 K in 9 ps and then to 100 K, and relaxed it. r²SCAN in VASP at 420 eV (PAW, Γ point, dipole correction) then relaxed it for up to 12 steps, towards 0.12 eV/Å. Atoms tagged 0 stayed where the potentials put them, and those tagged 2 moved as one body. A threshold shift is the vacuum step of a blank, which is the same stack with a layer of HfO₂, less this stack's. The learned potential is poor for open 4f shells, so it melted Y in place of Gd, and only the DFT relaxation tells the two apart. There Gd is trivalent, with its 4f electrons held in the core, so their levels are left out of the gap. Our DFT code has no PAW file of Eu, Gd or Yb with 4f in the core, so VASP calculated these cells. The undoped ones are our DFT code's.", "check_against_measurements": "This method missed its check: for six elements, differences between mean shifts were 0.32 V off, where 0.25 was allowed and predicting no change gives 0.44. That supports a large change's direction, and not its size. The other quantities are unchecked. Measured with Gd alone, in other stacks: about −0.35 V from a cap of unknown dose, though +0.11 V without the gate's silicon overlayer (Caraveo-Frescas et al., Applied Physics Letters, 2012).", "limits": "There is no silicon channel, gate metal or fixed charge, and the layer was put at the interface by hand. The potentials have no explicit long-range electrostatics. PET-MAD's energies favour large dipoles more than r²SCAN's do, so it probably exaggerates differences between layers. The slab's free faces can set its gap. The melt's height is fixed by an assumed volume for each oxide, which the added thickness mostly repeats.", "note": "This is one small glass. Its step scatters from glass to glass by 0.6 to 1.2 V, depending on the layer, so only the mean of many is a prediction. A state's shares are of its weight inside VASP's PAW spheres, and another division would give other shares.", "zero_of_the_shifts": "The blank only adds HfO₂ to HfO₂, which should shift nothing, yet its vacuum step lies 0.26 ± 0.05 V from that of the stack with no layer, for an unknown cause. So the zero of these shifts is unsure by about that much, and those from the blank were mostly more negative than the measured ones. This layer's mean shift is negative from the blank and positive from the stack with no layer, so the calculation doesn't show which way it moves a threshold.", "threshold_shift_of_all_cells_V": {"mean": -0.164, "standard_error": 0.07, "cells": 128, "mean_from_the_stack_with_no_layer": 0.1}, "r2SCAN": {"vacuum_step_hafnia_less_silica_eV": -1.253, "slab_gap_eV": 4.024, "highest_filled_state_shares": {"O": 0.94, "Si": 0.0, "Hf": 0.06, "Ta": 0.0, "Gd": 0.0}, "lowest_empty_state_shares": {"O": 0.15, "Si": 0.0, "Hf": 0.25, "Ta": 0.6, "Gd": 0.0}, "threshold_shift_V": -0.24, "largest_force_left_eV_per_angstrom": 0.233, "dopants": {"Gd": {"effective_coordination_number": 5.57, "oxygen_bond_angstrom": 2.311, "share_of_its_oxygens_on_Si": 0.21, "share_of_its_oxygens_on_Hf": 0.53}, "Ta": {"effective_coordination_number": 4.83, "oxygen_bond_angstrom": 1.931, "share_of_its_oxygens_on_Si": 0.19, "share_of_its_oxygens_on_Hf": 0.57}}, "Si_O_Si_bridges": 46, "oxygens_on_one_Si": 5, "O_O_bonds": 0}, "HSE06_on_that_structure": {"slab_gap_eV": 5.079}, "structure_from_the_learned_potentials": {"cell_angstrom": [10.5, 10.5, 30.0], "elements": "O Si Si O O Si Si O O Si O O Si O O O O O Si O O O O O O O O O Si O O Si O O O Si Si O O O Si O O O Si O O Si O O Si Si Si O Si O O O O Si O O Si Si Si O Si Si O O O O Hf Hf O Hf Hf O O O Hf Hf O O O O O O O O O O Hf O O O Hf Hf Hf O O O O O O Hf O Hf O O O O O O O O O Hf Hf Hf O O O Hf O O O Hf O O Hf Hf Hf O O Hf O O Hf O O Hf O Hf O Ta Gd O O Gd O O O O Ta O O O O Gd O Gd O O O Ta Ta O", "tags": "100010111110100100110000101010101110111100001000010111000110101000100110121112112212122212122221121221112221121211222221211111121211212222111122111111111111111111111111", "positions_angstrom": [[10.295, 0.192, 10.059], [2.773, 7.508, 6.343], [5.548, 6.995, 7.147], [3.584, 1.217, 8.088], [2.536, 1.842, 10.269], [3.217, 6.475, 8.854], [10.404, 4.966, 10.825], [2.578, 2.67, 12.647], [4.069, 10.172, 10.268], [4.556, 9.992, 11.808], [8.057, 2.445, 9.681], [2.497, 7.604, 7.943], [2.235, 1.147, 13.149], [8.548, 8.969, 6.185], [0.393, 4.509, 6.922], [8.829, 10.126, 12.127], [6.854, 7.806, 7.659], [10.115, 5.268, 9.285], [3.848, 1.142, 9.631], [4.553, 8.389, 12.135], [9.142, 8.653, 8.756], [6.147, 5.694, 6.386], [2.276, 0.732, 5.956], [8.913, 0.657, 7.722], [1.215, 4.036, 10.913], [10.33, 0.14, 5.578], [0.895, 0.503, 12.474], [8.212, 4.478, 7.629], [10.038, 0.62, 11.599], [4.796, 1.503, 5.806], [9.005, 4.484, 11.438], [2.027, 4.667, 6.876], [2.808, 6.712, 10.402], [9.497, 2.108, 11.674], [5.18, 1.976, 10.005], [0.05, 9.358, 9.176], [5.353, 3.587, 9.854], [3.518, 0.182, 12.809], [6.08, 10.498, 12.064], [1.957, 7.824, 12.715], [6.69, 4.342, 7.086], [7.545, 0.778, 5.462], [4.416, 7.71, 6.191], [2.776, 3.269, 6.466], [7.42, 9.856, 11.36], [5.593, 3.934, 8.228], [2.401, 5.958, 5.908], [9.656, 5.201, 7.737], [9.346, 6.672, 7.126], [7.358, 2.854, 12.716], [8.824, 0.057, 6.19], [2.584, 3.227, 11.11], [1.571, 7.381, 11.224], [0.887, 8.416, 10.194], [1.202, 10.078, 6.283], [2.55, 5.073, 8.364], [4.798, 6.534, 8.508], [0.333, 6.325, 11.642], [3.915, 4.064, 10.582], [6.364, 1.635, 6.219], [6.548, 4.037, 10.85], [6.475, 1.238, 7.801], [8.179, 3.052, 11.254], [3.366, 1.736, 6.573], [7.773, 1.135, 8.784], [0.888, 9.844, 7.874], [5.974, 7.594, 12.408], [8.456, 7.984, 7.451], [6.737, 3.186, 5.974], [7.244, 5.151, 14.505], [7.444, 10.429, 9.853], [1.851, 8.677, 5.69], [3.952, 0.706, 19.237], [4.625, 2.238, 24.112], [2.862, 2.444, 19.662], [6.75, 1.773, 18.143], [1.553, 2.462, 18.063], [2.874, 1.089, 24.536], [5.597, 0.181, 17.906], [6.956, 8.603, 16.554], [2.872, 10.155, 23.009], [6.378, 10.154, 23.007], [0.512, 1.044, 17.038], [4.625, 3.491, 22.53], [5.753, 6.035, 12.182], [6.377, 8.781, 24.477], [9.875, 8.78, 24.488], [8.136, 8.743, 22.526], [6.257, 9.396, 20.772], [2.873, 6.342, 24.538], [3.829, 9.18, 18.833], [4.625, 0.766, 22.722], [9.872, 4.9, 23.013], [8.124, 6.019, 22.718], [6.376, 1.089, 24.535], [8.077, 1.366, 19.754], [4.472, 8.26, 20.46], [4.624, 7.488, 24.109], [1.143, 5.931, 20.284], [1.117, 8.742, 22.526], [8.127, 3.493, 22.529], [10.452, 7.568, 20.322], [2.83, 4.918, 20.88], [6.342, 3.139, 16.722], [1.124, 0.77, 22.72], [2.872, 4.902, 23.016], [4.624, 6.016, 22.723], [8.942, 3.083, 20.364], [7.88, 6.837, 20.022], [6.376, 3.53, 24.484], [10.054, 4.766, 20.843], [8.127, 0.769, 22.717], [2.602, 3.848, 16.849], [9.959, 10.012, 20.86], [1.124, 3.491, 22.533], [2.871, 8.782, 24.477], [6.375, 6.341, 24.536], [8.127, 2.236, 24.111], [6.375, 4.902, 23.012], [6.734, 5.625, 19.046], [4.626, 8.741, 22.526], [2.5, 7.543, 20.538], [2.228, 6.102, 15.235], [4.424, 3.762, 20.295], [0.035, 2.171, 19.519], [1.309, 6.052, 18.285], [8.54, 9.385, 18.585], [8.126, 7.488, 24.108], [8.491, 1.599, 17.183], [9.87, 3.528, 24.487], [9.61, 0.513, 18.5], [5.13, 8.637, 17.325], [1.121, 7.489, 24.11], [4.898, 4.642, 18.576], [9.872, 6.337, 24.538], [9.875, 10.15, 23.011], [9.875, 1.085, 24.538], [1.122, 6.017, 22.722], [8.177, 8.692, 20.354], [6.186, 4.754, 20.862], [3.005, 1.058, 17.543], [1.926, 10.31, 16.207], [2.875, 3.531, 24.488], [1.124, 2.235, 24.115], [10.162, 5.45, 15.534], [1.139, 9.062, 20.375], [3.489, 7.784, 14.496], [0.1, 3.762, 17.345], [7.144, 8.241, 11.496], [8.503, 3.932, 16.49], [6.021, 7.794, 14.017], [0.991, 9.715, 18.663], [8.716, 7.62, 14.658], [3.778, 9.31, 16.003], [1.215, 5.21, 16.617], [2.097, 1.083, 14.737], [5.402, 2.034, 19.766], [1.301, 8.686, 15.26], [7.98, 3.895, 18.844], [4.705, 4.513, 16.296], [5.436, 7.292, 18.998], [0.241, 7.155, 14.152], [4.962, 6.805, 16.138], [7.444, 5.86, 17.045], [4.832, 3.963, 14.058], [7.184, 7.107, 15.496], [6.278, 4.4, 13.078], [2.906, 10.112, 20.872]]}, "structure_after_r2SCAN": {"cell_angstrom": [10.5, 10.5, 30.0], "elements": "O Si Si O O Si Si O O Si O O Si O O O O O Si O O O O O O O O O Si O O Si O O O Si Si O O O Si O O O Si O O Si O O Si Si Si O Si O O O O Si O O Si Si Si O Si Si O O O O Hf Hf O Hf Hf O O O Hf Hf O O O O O O O O O O Hf O O O Hf Hf Hf O O O O O O Hf O Hf O O O O O O O O O Hf Hf Hf O O O Hf O O O Hf O O Hf Hf Hf O O Hf O O Hf O O Hf O Hf O Ta Gd O O Gd O O O O Ta O O O O Gd O Gd O O O Ta Ta O", "tags": "100010111110100100110000101010101110111100001000010111000110101000100110121112112212122212122221121221112221121211222221211111121211212222111122111111111111111111111111", "positions_angstrom": [[10.298, 0.187, 10.064], [2.773, 7.508, 6.343], [5.548, 6.995, 7.147], [3.584, 1.217, 8.088], [2.495, 1.944, 10.21], [3.217, 6.475, 8.854], [10.414, 5.02, 10.836], [2.626, 2.639, 12.625], [3.98, 10.232, 10.274], [4.535, 10.009, 11.777], [8.085, 2.444, 9.668], [2.497, 7.604, 7.943], [2.25, 1.141, 13.173], [8.548, 8.969, 6.185], [0.393, 4.509, 6.922], [8.817, 10.201, 12.127], [6.854, 7.806, 7.659], [10.115, 5.268, 9.285], [3.805, 1.198, 9.631], [4.559, 8.392, 11.985], [9.142, 8.653, 8.756], [6.147, 5.694, 6.386], [2.276, 0.732, 5.956], [8.913, 0.657, 7.722], [1.243, 4.121, 10.986], [10.33, 0.14, 5.578], [0.915, 0.512, 12.462], [8.212, 4.478, 7.629], [10.057, 0.657, 11.594], [4.796, 1.503, 5.806], [9.013, 4.526, 11.439], [2.027, 4.667, 6.876], [2.82, 6.703, 10.4], [9.556, 2.16, 11.64], [5.159, 1.997, 10.011], [0.05, 9.358, 9.176], [5.356, 3.605, 9.852], [3.52, 0.122, 12.863], [6.059, 10.518, 12.03], [1.995, 7.954, 12.641], [6.69, 4.342, 7.086], [7.545, 0.778, 5.462], [4.416, 7.71, 6.191], [2.776, 3.269, 6.466], [7.422, 9.894, 11.351], [5.593, 3.934, 8.228], [2.401, 5.958, 5.908], [9.656, 5.201, 7.737], [9.346, 6.672, 7.126], [7.389, 2.874, 12.686], [8.824, 0.057, 6.19], [2.594, 3.278, 11.124], [1.598, 7.42, 11.192], [0.919, 8.419, 10.143], [1.202, 10.078, 6.283], [2.55, 5.073, 8.364], [4.798, 6.534, 8.508], [0.339, 6.398, 11.622], [3.942, 4.101, 10.602], [6.364, 1.635, 6.219], [6.591, 4.034, 10.805], [6.475, 1.238, 7.801], [8.212, 3.076, 11.23], [3.366, 1.736, 6.573], [7.773, 1.135, 8.784], [0.888, 9.844, 7.874], [5.981, 7.616, 12.279], [8.456, 7.984, 7.451], [6.737, 3.186, 5.974], [7.264, 5.296, 14.433], [7.443, 10.442, 9.84], [1.851, 8.677, 5.69], [4.099, 1.025, 19.137], [4.766, 2.589, 23.929], [3.018, 2.766, 19.539], [6.853, 2.087, 18.025], [1.672, 2.723, 17.969], [3.015, 1.441, 24.353], [5.71, 0.5, 17.784], [7.035, 8.916, 16.336], [3.013, 10.507, 22.826], [6.518, 10.505, 22.824], [0.61, 1.303, 16.995], [4.766, 3.842, 22.347], [5.813, 6.063, 12.036], [6.518, 9.132, 24.294], [10.016, 9.131, 24.305], [8.277, 9.094, 22.342], [6.413, 9.69, 20.612], [3.014, 6.693, 24.354], [4.007, 9.498, 18.755], [4.766, 1.118, 22.538], [10.013, 5.252, 22.83], [8.265, 6.37, 22.534], [6.517, 1.44, 24.352], [8.196, 1.706, 19.631], [4.64, 8.53, 20.319], [4.765, 7.84, 23.926], [1.272, 6.267, 20.167], [1.258, 9.094, 22.342], [8.268, 3.844, 22.345], [10.57, 7.884, 20.216], [2.977, 5.266, 20.718], [6.423, 3.416, 16.608], [1.265, 1.121, 22.537], [3.012, 5.253, 22.832], [4.764, 6.367, 22.539], [9.062, 3.428, 20.22], [8.021, 7.144, 19.82], [6.517, 3.882, 24.3], [10.184, 5.098, 20.678], [8.268, 1.121, 22.534], [2.715, 4.091, 16.807], [10.115, 10.365, 20.657], [1.265, 3.843, 22.35], [3.012, 9.133, 24.294], [6.516, 6.692, 24.353], [8.268, 2.588, 23.928], [6.516, 5.254, 22.829], [6.864, 5.918, 18.885], [4.767, 9.092, 22.342], [2.642, 7.875, 20.394], [2.472, 6.227, 15.17], [4.55, 4.093, 20.142], [0.147, 2.499, 19.392], [1.426, 6.35, 18.181], [8.66, 9.693, 18.434], [8.267, 7.84, 23.925], [8.587, 1.893, 17.068], [10.011, 3.88, 24.304], [9.687, 0.848, 18.394], [5.265, 8.959, 17.224], [1.262, 7.841, 23.927], [5.02, 4.976, 18.442], [10.012, 6.688, 24.354], [10.016, 10.502, 22.828], [10.016, 1.437, 24.355], [1.263, 6.368, 22.538], [8.338, 8.975, 20.192], [6.321, 5.096, 20.705], [3.082, 1.286, 17.488], [1.972, 10.421, 16.299], [3.016, 3.882, 24.305], [1.265, 2.587, 23.932], [10.29, 5.747, 15.433], [1.289, 9.372, 20.198], [3.548, 8.026, 14.421], [0.231, 4.0, 17.189], [7.176, 8.279, 11.416], [8.608, 4.176, 16.315], [5.997, 7.878, 13.875], [1.167, 9.858, 18.419], [8.677, 7.798, 14.422], [3.833, 9.541, 15.986], [1.338, 5.467, 16.53], [2.078, 1.133, 14.749], [5.536, 2.381, 19.622], [1.375, 8.82, 15.281], [8.1, 4.199, 18.693], [4.76, 4.794, 16.147], [5.586, 7.595, 18.858], [0.24, 7.431, 14.054], [5.087, 7.1, 16.084], [7.563, 6.134, 16.914], [4.86, 4.071, 13.936], [7.193, 7.339, 15.381], [6.346, 4.468, 13.003], [2.988, 10.484, 20.708]]}, "run_times": ["melt and quench of 2 cells with the learned potential PET-MAD, 64 runs (168 atoms): 2,312 to 5,656 s each on 4 vCPUs (AMD EPYC, Intel Xeon).", "r²SCAN relaxation in VASP, 128 runs (168 atoms): 1,260 to 5,704 s each on 16 vCPUs (AMD EPYC, Intel Xeon).", "HSE06 single point in VASP, 4 runs (168 atoms): 2,047 to 4,325 s each on 16 vCPUs (AMD EPYC)."]}